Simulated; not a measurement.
{"step": "Ta(NH2)Br* → TaBr* + NH2*", "face": "ε-TaN(10-11)", "about": "Part of a network of reactions for the thermal atomic layer deposition of TaN on itself. The slab was cut from the crystal at rev-vdW-DF2's lattice (a = 5.210, c = 2.913 Å), and is 9.2 Å thick, with its lowest 58% of atoms held and N outermost. In rev-vdW-DF2 it had the lowest surface energy of 12 endings with the film's own formula, of 4 low-index faces that aren't polar, each in its smallest cell. In rev-vdW-DF2's tests of this slab with Cl, CO and an adatom, a finer k-mesh than the energies' moved an energy of adsorption by up to 0.02 eV (0.7%), a wider cell (where the site was the same) by 0.006 eV (0.3%), and more held layers by 0.03 eV (1.1%), where the percentages are of those energies' mean size. Vibrations are taken on a rigid slab, so by the reduced mass the stretch of a bond to one of its N, other than H's, can be a quarter or more too low. The film is taken to be this form of the crystal, though it may grow in another, or be amorphous.", "method": "Plane-wave PAW DFT in our DFT code. rev-vdW-DF2 made the structures and vibrations, from starts that learned potentials proposed, and r²SCAN+rVV10, optB88-vdW and RPBE are single points on those structures. optB88-vdW is close kin to rev-vdW-DF2, so their agreement shows little, and RPBE has no dispersion, so it binds large fragments too weakly. A star marks what is adsorbed. Each fragment is alone in its cell on a clean face, where a film that grows is crowded and rough. Energies are electronic, with no zero-point energy unless they say so. The slab is Ta48N48, with its lowest 56 atoms held, in a cell of 1.12 nm² by 25 Å, with a dipole correction. Its k-mesh is 2×2 shifted for structures and 3×3 shifted for energies, which are extrapolated from a Gaussian smearing of 0.2 eV. Each energy had a search for lower electronic states. rev-vdW-DF2's also tested for a magnet, and the other methods have spin only where it found one. Wavenumbers are with the slab held still, so by the reduced mass the stretch of a bond to one of its atoms is too low, by up to about half where that atom is much the lighter. Reactants and products are each at their lowest found, and apart, from runs that aren't among those timed here. Atoms count as bonded within 1.22 times the sum of their covalent radii plus 0.1 Å, and hollows of different stacking aren't told apart.", "search": "The learned potential PET-MAD began 18 scans and 40 guesses with the bonds half made, and refined the lowest, which it also tried at 24 other places. Another learned potential climbed from 32 copies of the lowest tops. DFT tried 2 of the lowest paths, and a lower one may exist. Moves between sites and conformers are taken to be faster than the step. One calculator jumped between all these structures, which is the likely cause of any warning on its trajectory's energy.", "known_errors": ["Against 15 barriers of small molecules on Ru, Rh, Ir and NiAl, derived from measurements (three are those of functionals that match molecular beams, one of them RPBE), the mean absolute error was 0.41 eV (46% of the mean size) in rev-vdW-DF2, 0.50 (55%) in r²SCAN+rVV10, 0.35 (39%) in optB88-vdW and 0.16 (18%) in RPBE. On average rev-vdW-DF2 put the 7 from the gas 0.56 eV (77%) too low, the 5 splittings on the surface 0.29 eV (31%) too low and the 3 recombinations 0.28 eV (22%) too high. In rev-vdW-DF2, 29 differences between them of over 0.2 eV (0.87 on average) were 58% off, and 86% had the right sign. So rev-vdW-DF2 missed our pass mark (0.2 eV and 25%, with differences under 50% off and 85% right in sign). RPBE met it. Trends between faces are barely tested. No measured case had a halogen, a precursor or a large ligand, or was on Mo or a silicide.", "In all 26 whole reactions that were checked against tabulated enthalpies (of metal halides, carbonyls and RuO₄), all four methods put the way from the gaseous precursor to the film too far uphill, by a mean 1.6 to 1.9 eV a molecule (47% to 57% of the mean size). Their spread doesn't show this error, and how it's shared among the steps is unknown.", "A random 162 steps were searched again on PET-MAD alone, about three times as hard and from another seed. In rev-vdW-DF2 its top was over 0.1 eV lower (about 14% of a typical barrier) in 24, and that much higher in 11. Only 10 of the lower ones were converged saddles that lead to the products, and those were at most 0.5 eV lower.", "As a test of the program alone, VASP made r²SCAN+rVV10 single points on the same structures for 1099 steps of smaller fragments without spin. Its barriers differed from our DFT code's by a mean 0.004 eV (0.6% of their mean size), and by at most 0.03."], "outcome": "The top is a saddle that was converged on DFT's forces, with a negative curvature along its mode. DFT relaxations from its two sides gave the structures before and after it. Those could stop at 0.05 eV/Å, so either may be a shelf and no true minimum.", "top_above_the_reactants_eV": {"rev-vdW-DF2": 0.69, "r²SCAN+rVV10": 0.7, "optB88-vdW": 0.67, "RPBE": 0.67, "range": "0.03 eV, 4% of their mean size (0.03 eV without RPBE)"}, "reaction_energy_eV": {"rev-vdW-DF2": -0.06, "r²SCAN+rVV10": -0.05, "optB88-vdW": -0.09, "RPBE": -0.06, "range": "0.04 eV, of values near zero (0.04 eV without RPBE)", "signs": "agree"}, "rates": {"about": "By transition-state theory, at kT/h over the highest in free energy of the top and the two sides, with no tunnelling, diffusion or count of equivalent paths. Where two fragments meet, a constant is per site, and is to be multiplied by both coverages. The adsorbate's atoms vibrate harmonically on a rigid slab, with imaginary modes and those under 50 cm⁻¹ raised to that, which understates the entropy of what is loosely bound.", "°C": [200, 300, 400], "forward": {"rev-vdW-DF2_zero_point_change_to_the_top_eV": -0.03, "rev-vdW-DF2_prefactor_over_the_top_at_300_°C_per_s": "5.9e+12", "log10_rate_constant_per_s": {"rev-vdW-DF2": [5.6, 6.9, 7.8], "r²SCAN+rVV10": [5.6, 6.9, 7.8], "optB88-vdW": [5.9, 7.2, 8.0], "RPBE": [5.9, 7.1, 8.0], "range": [0.3, 0.3, 0.2], "range_without_RPBE": [0.3, 0.3, 0.2]}}, "backward": {"rev-vdW-DF2_zero_point_change_to_the_top_eV": -0.03, "rev-vdW-DF2_prefactor_over_the_top_at_300_°C_per_s": "6.9e+12", "log10_rate_constant_per_s": {"rev-vdW-DF2": [5.1, 6.5, 7.5], "r²SCAN+rVV10": [5.1, 6.5, 7.5], "optB88-vdW": [5.0, 6.4, 7.4], "RPBE": [5.4, 6.7, 7.7], "range": [0.4, 0.3, 0.3], "range_without_RPBE": [0.1, 0.1, 0.1]}}}, "in_rev-vdW-DF2": {"apart": {"Ta(NH2)Br*": "Ta to 2 N and 4 Ta; N to 1 Ta", "TaBr*": "Ta to 2 N and 4 Ta", "NH2*": "N to 2 Ta"}, "along_the_path": {"before": {"eV_against_the_top_on_the_structures_mesh": -0.56, "parting_Ta1–N3_Å": 2.15, "bonded": "Ta to 2 N and 4 Ta; N to 1 Ta"}, "top": {"eV_against_the_top_on_the_structures_mesh": 0.0, "parting_Ta1–N3_Å": 3.13, "bonded": "Ta to 2 N and 4 Ta; N to 1 Ta"}, "after": {"eV_against_the_top_on_the_structures_mesh": -0.85, "parting_Ta1–N3_Å": 4.28, "bonded": "Ta to 2 N and 4 Ta; N to 2 Ta"}}, "at_the_top": {"bonds_to_the_slab_Å": {"Ta1–N(s)": [2.0, 2.04], "Ta1–Ta(s)": [2.84, 2.88, 3.11, 3.3], "N3–Ta(s)": [2.09]}, "own_bonds_Å": {"Ta1–Br2": 2.47, "N3–H4": 1.02, "N3–H5": 1.02}, "bader_charge_e": 0.22, "bader_charges_e": {"Ta1": 1.31, "Br2": -0.58, "N3": -1.26, "H4": 0.38, "H5": 0.37}, "work_function_eV": {"clean": 4.28, "with_it": 4.5}, "d_band_centre_of_the_bonded_atoms_when_clean_eV": 0.95, "largest_move_of_a_slab_atom_Å": 0.22, "wavenumbers_cm-1": "113i 22 38 103 144 154 169 259 501 565 614 642 1483 3350 3449", "structure_Å": "Ta1 0.00 0.00 0.98; Br2 0.15 0.12 3.45; N3 1.08 2.93 1.12; H4 0.54 3.31 1.91; H5 1.98 2.58 1.46; Ta(s) -1.71 0.20 -1.28; Ta(s) 0.22 2.78 -0.77; Ta(s) 0.27 -2.49 -0.86; N(s) 0.39 0.73 -0.88; Ta(s) 2.46 0.04 -0.51; N(s) -1.21 -1.37 0.18"}}, "run_times": ["a search for a fragment's poses with the learned potential PET-MAD (101 atoms): 522 s on 16 vCPUs (AMD EPYC).", "a search for a step's saddles with the learned potential PET-MAD (101 atoms): 569 s on 16 vCPUs (AMD EPYC).", "rev-vdW-DF2 search for a saddle and its ends in our DFT code, with the learned potential PET-MAD choosing the steps (101 atoms): 1,375 s on 16 vCPUs (AMD EPYC).", "rev-vdW-DF2 relaxation of a slab in our DFT code (96 atoms): 72 s on 16 vCPUs (AMD EPYC).", "rev-vdW-DF2 single point on a slab in our DFT code, with a search for lower electronic states, 3 runs (96 to 101 atoms): 51 to 2,028 s each on 16 vCPUs (Intel Xeon).", "r²SCAN+rVV10 single point on a slab in our DFT code, with a search for lower electronic states, 2 runs (96 to 101 atoms): 250 to 514 s each on 16 vCPUs (AMD EPYC, Intel Xeon).", "optB88-vdW single point on a slab in our DFT code, with a search for lower electronic states, 2 runs (96 to 101 atoms): 78 to 178 s each on 16 vCPUs (AMD EPYC, Intel Xeon).", "RPBE single point on a slab in our DFT code, with a search for lower electronic states, 2 runs (96 to 101 atoms): 114 to 153 s each on 16 vCPUs (Intel Xeon).", "searches for saddles and their ends with a learned potential, and not DFT (101 atoms): 19 s on one shared H100.", "rev-vdW-DF2 force constants of an adsorbate by finite differences in our DFT code (101 atoms): 907 s on 16 vCPUs (Intel Xeon)."]}